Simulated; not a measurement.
{"formula": "KCu2NbSe4", "space_group": "Ama2", "property": "electronic permittivity and Born charges", "method": {"name": "HSE06 perturbation theory, with the ions held, on the structure from r²SCAN+rVV10", "program": "dft", "known_error": "In our tests of HSE06 on 19 crystals without moments, the electronic permittivity was typically 2% from the measured one, and at worst 35% too low."}, "notes": ["The indices and the reflectance, at normal incidence, hold well below the gap and above the vibrations, and the polarisability is by Clausius and Mossotti's relation. A single permittivity is a mean over directions, and the single index and the reflectance follow from the mean electronic permittivity. The principal indices are listed lowest first, and the birefringence is their spread.", "Tensors have x along a and y in the plane of a and b, and a Born tensor is that of the atom at its site's listed position, with a row for each direction of the field. An element's sites are numbered in the structure's order.", "The structure's stability wasn't tested in HSE06.", "The remaining notes are on the crystal's structure and ground state.", "r²SCAN+rVV10 puts Cu's and Ag's filled d levels too high, so such a compound's gap is typically 0.6 to 1.1 eV too narrow, and can close."], "structure": {"cell": {"a": 7.62, "b": 18.814, "c": 5.639}, "sites": [["K", "4b", 0.25, 0.1822, 0], ["Cu", "4a", 0, 0, 0.2634], ["Cu", "4b", 0.25, 0.3929, 0.2453], ["Nb", "4b", 0.25, 0.3895, 0.7454], ["Se", "4b", 0.25, 0.2868, 0.4904], ["Se", "4b", 0.25, 0.4972, 0.4972], ["Se", "8c", 0.0089, 0.1076, 0.4964]], "relaxed_in": "r²SCAN+rVV10", "starting_structure": "a measured one from the Crystallography Open Database"}, "values": {"electronic_permittivity": 5.51, "refractive_index": 2.35, "principal_refractive_indices": [2.266, 2.314, 2.46], "birefringence": 0.193, "reflectance_below_the_gap": 0.162, "electronic_polarisability_Å3_per_formula_unit": 29.0, "electronic_permittivity_tensor": [[5.36, 0, 0], [0, 5.14, 0], [0, 0, 6.05]], "born_charges_e": [{"site": "K", "mean": 1.51, "tensor": [[1.49, 0, 0], [0, 1.66, 0], [0, 0.01, 1.38]]}, {"site": "Cu1", "mean": 0.24, "tensor": [[0.17, 0.11, 0], [0.07, 0.12, 0], [0, 0, 0.42]]}, {"site": "Cu2", "mean": 0.22, "tensor": [[0.33, 0, 0], [0, 0.33, -0.07], [0, -0.02, 0.02]]}, {"site": "Nb", "mean": 2.05, "tensor": [[1.69, 0, 0], [0, 1.55, 0.54], [0, 0.74, 2.9]]}, {"site": "Se1", "mean": -1.32, "tensor": [[-0.33, 0, 0], [0, -2.0, -0.75], [0, -1.32, -1.64]]}, {"site": "Se2", "mean": -0.72, "tensor": [[-0.21, 0, 0], [0, -1.21, 0.59], [0, 0.73, -0.72]]}, {"site": "Se3", "mean": -0.99, "tensor": [[-1.56, -0.04, -0.63], [0.1, -0.23, -0.08], [-1.0, -0.24, -1.18]]}]}, "ground_state": {"method": "r²SCAN+rVV10", "program": "dft", "energy_above_hull_meV_per_atom": 0, "magnetic_order": "none"}, "run_times": {"this_property": ["HSE06 single point (16 atoms, 20 k-points): 64 s on 16 vCPUs (AMD EPYC).", "HSE06 DFPT permittivity and Born charges with their ground state (16 atoms, 20 k-points, further k-points of its own for the field's response): 2.0 min on 32 vCPUs (AMD EPYC).", "Together these used 81 vCPU-minutes."]}}